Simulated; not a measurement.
{"formula": "Ba4Ga4SnSe12", "space_group": "P-42_1c", "property": "relaxed structure and ground state", "method": {"name": "r²SCAN+D4", "program": "dft", "in_general": "The crystal is relaxed with density functional theory in a plane-wave PAW code, using r²SCAN+D4, with spin. That is r²SCAN, a meta-GGA functional, with the D4 correction for dispersion forces. DFT starts from a learned potential's guess (PET-MAD or PET-OMat) where that lies near the starting structure, and from the starting structure too where the guess goes far. A few collinear magnetic orders are tried wherever a moment survives, and the relaxation keeps the starting symmetry unless such an order lowers it. All this is at 0 K, for perfectly ordered crystals, without zero-point energy, spin–orbit coupling or a Hubbard U. D4 adds an attraction between pairs of atoms, whose strength goes by their elements, their numbers of neighbours and their estimated charges, and a term for triples. For many elements the pairs' strength can change abruptly with the number of neighbours, which put steps of up to 40 meV per atom in the energies of their measured crystals as we scaled the cells. Such steps turned up with Be, Na, Mg, K, Ca, Cr, Mn, Fe, Co, Ni, Rb, Sr, Tc, Ru, Pd, In, Sn, Cs, Ba, Eu, Re, Os, Tl and Pb, though seldom with some of them. Smaller ones, of up to about 7 meV per atom, also turned up with some of the other elements, most often Mo and W."}, "notes": ["The dispersion term of r²SCAN+D4 can change abruptly with an atom's number of neighbours. As we scaled measured crystals' cells, this put steps of up to 7 meV per atom in the energies of some with Sn, and of up to 10 meV per atom in the energies of some with Ba. We didn't check this crystal or its elements' references for such a step. One could make its cell and energy wrong."], "structure": {"cell": {"a": 13.699, "c": 6.5}, "sites": [["Ba", "8e", 0.0205, 0.3063, 0.4541], ["Ga", "8e", 0.1431, 0.7555, 0.9494], ["Sn", "2a", 0, 0, 0], ["Se", "8e", 0.014, 0.6419, 0.9564], ["Se", "8e", 0.0926, 0.8947, 0.7444], ["Se", "8e", 0.196, 0.7934, 0.2939]], "relaxed_in": "r²SCAN+D4", "starting_structure": "a measured one from the Crystallography Open Database", "before_relaxation": {"space_group": "P-42_1c", "cell": {"a": 13.607, "c": 6.509}, "sites": [["Ba", "8e", 0.0213, 0.3015, 0.4539], ["Ga", "8e", 0.1412, 0.7594, 0.9468], ["Sn", "2a", 0, 0, 0], ["Se", "8e", 0.0125, 0.6402, 0.9571], ["Se", "8e", 0.0877, 0.899, 0.7508], ["Se", "8e", 0.1962, 0.793, 0.2931]]}}, "values": {"volume_Å3_per_atom": 29.04, "density_g_per_cm3": 5.16, "formation_energy_eV_per_atom": -1.393, "band_gap_eV": 1.95, "least_direct_gap_eV": 1.95, "magnetic_order": "none"}, "measured": ["Measured at 153 K: a = 13.607 Å and c = 6.509 Å (Yin et al., Dalton Transactions, 2014; COD 7033349). The relaxed volume is 1.2% larger. In the measured cell, the relaxed fractional coordinates put every atom within 0.10 Å of its measured place. One Sn atom's 4 nearest Se in the measured crystal lie at a mean of 2.44 Å, and in the relaxed one the same atoms lie at a mean of 2.54 Å. Either the calculation or the measurement may be at fault, since published coordinates are often much less sure than the cell."], "notes_on_the_results": {"notes": ["Relaxed Ba₄Ga₄SnSe₁₂: space group P-42_1c, 42 atoms in the primitive cell, 29.04 Å³ per atom, 5.16 g/cm³", "Neighbours: Ba has 9 Se (8 at 3.29 to 3.68 and 1 at 4.21 Å) and 3 Ga (1 at 3.84, 1 at 4.01 and 1 at 4.06 Å) [1 more Se at 4.83 Å]. Ga has 4 Se (1 at 2.36, 1 at 2.41 and 2 at 2.43 Å) [GaSe₄ tetrahedron, angles 102 to 115°]. Sn has 4 Se at 2.54 Å [SnSe₄ tetrahedron, angles 98 to 115°]. Se1 has 1 Ga at 2.36 Å and 4 Ba at 3.29 to 3.37 Å. Se2 has 1 Ga at 2.43 Å, 1 Sn at 2.54 Å (Ga–Se–Sn 103°) and 2 Ba at 3.40 and 3.68 Å. Se3 has 2 Ga at 2.41 and 2.43 Å (108° apart) and 3 Ba (1 at 3.39, 1 at 3.43 and 1 at 4.21 Å). The shortest Ga–Sn distance is 3.89 Å and Ga–Ga 3.91 Å.", "Formation energy: −1.393 eV per atom, from bcc Ba (space group Im-3m), α-Ga (space group Cmce), grey Sn (space group Fd-3m) and trigonal Se (space group P3_121).", "Magnetism: no moments survive from a start with parallel spins.", "Band gap (r²SCAN+D4): 1.95 eV, direct, at Γ."]}, "run_times": {"this_calculation": ["The learned potential PET-MAD, first guess at the structure, which DFT may not use (42 atoms): 18 s on 4 vCPUs (AMD EPYC).", "r²SCAN+D4 single point, 2 runs (42 atoms): 44 s (8 k-points, spin-polarised) and 70 s (32 k-points) on 16 vCPUs (Intel Xeon).", "r²SCAN+D4 relaxation (42 atoms, 8 k-points, 5 steps): 34 s on 16 vCPUs (Intel Xeon).", "r²SCAN+D4 single point with band energies, 2 runs (42 atoms, 8 k-points): 50 s (bands at 15 k-points) and 87 s (bands at 46 k-points) on 16 vCPUs.", "Together these used 77 vCPU-minutes."]}}